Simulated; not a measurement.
{"formula": "Cs2Cu2F7", "space_group": "C2/m", "property": "relaxed structure and formation energy", "method": {"name": "r²SCAN", "program": "dft", "known_error": "On oxides and halides in our tests, it missed measured formation enthalpies by 0.07 eV per atom and volumes by 1% on average. Its competing phases and elements may have used any of our builds. Put on one zero, their energies agreed within 0.13 meV per atom in nine of ten, but about one magnetic run in fifty ended in another state."}, "notes": ["A learned potential took the relaxation's first steps, and DFT finished it. No distortion of lower symmetry was looked for, except any that an order of spins or orbitals brings, so the crystal may be unstable against one.", "The hull is built from a list of measured and predicted phases of these elements, in the same method. Most of those were relaxed by a learned potential and then loosely by DFT, which in a few left the potential's cell as it was.", "In our tests the cohesive energies of 22 transition metals missed by 0.4 eV per atom on average, and a compound carries its elements' errors in proportion.", "A label such as F1 counts that element's sites, in the structure's order.", "The formation energy is relative to bcc Cs, fcc Cu and F₂ molecules.", "Our list of phases has no other structure of this formula, so none was compared.", "Its gap is called direct or indirect in the zone of the magnetic cell, which is twice as large as the crystal's primitive cell and folds its bands.", "r²SCAN can choose the wrong magnetic order, or give one to a crystal that really has none."], "caution": "Some of these results are doubtful; see the notes after them.", "values": {"formation_energy_eV_per_atom": -2.23, "energy_above_hull_meV_per_atom": 70, "cohesive_energy_eV_per_atom": 3.62, "band_gap_eV": 0.71, "gap_is_direct": true, "least_direct_gap_eV": 0.71, "density_g_per_cm3": 4.64, "volume_Å3_per_atom": 17.11, "magnetic_order": "antiferromagnetic", "kind_of_order_is_decided_in_this_method": false, "net_moment_μB_per_formula_unit": 0.0, "dimensions_of_bonding": 3, "is_polar": false, "nearest_neighbours_Å": {"Cu–F": 1.8, "Cs–F": 3.05}, "neighbours": {"Cs": "10 F at 3.05 to 3.33 Å", "Cu": "6 F (4 at 1.80 to 1.89 and 2 at 2.41 to 2.44 Å) [CuF₆ octahedron, uneven bonds, angles 84 to 95°]", "F1": "2 Cu at 1.89 Å (180° apart) and 4 Cs at 3.33 Å", "F2": "3 Cu (1 at 1.86, 1 at 2.41 and 1 at 2.44 Å) and 2 Cs at 3.08 Å", "F3": "1 Cu at 1.80 Å and 3 Cs (1 at 3.05, 1 at 3.06 and 1 at 3.10 Å)"}, "shortest_distances_of_other_pairs_Å": {"Cu–Cu": 3.1, "Cs–Cu": 3.8, "Cs–Cs": 3.83}, "lowest_mixture_of_other_formulas": [{"formula": "CsCu2F6", "space_group": "I4_1/amd", "share_of_atoms": 0.545, "formation_energy_eV_per_atom": -2.14, "structure_is_from": "the Materials Project"}, {"formula": "Cs2CuF5", "space_group": "P4/mmm", "share_of_atoms": 0.242, "formation_energy_eV_per_atom": -2.442, "structure_is_from": "Alexandria"}, {"formula": "Cs2CuF4", "space_group": "Cmce", "share_of_atoms": 0.212, "formation_energy_eV_per_atom": -2.546, "structure_is_by_analogy": true}], "energy_above_that_mixture_meV_per_atom": 70}, "structure": {"cell": {"a": 6.357, "b": 13.409, "c": 4.837, "beta": 114.06}, "sites": [["Cs", "4g", 0, 0.1706, 0], ["Cu", "4i", 0.3252, 0, 0.6646], ["F", "2c", 0, 0, 0.5], ["F", "4i", 0.3547, 0, 0.177], ["F", "8j", 0.184, 0.3662, 0.3376]], "relaxed_in": "r²SCAN", "before_relaxation": {"source": "a calculated one from the Alexandria database", "space_group": "C2/m", "cell": {"a": 6.483, "b": 13.468, "c": 5.066, "beta": 115.35}, "sites": [["Cs", "4g", 0, 0.1701, 0], ["Cu", "4i", 0.3257, 0, 0.6658], ["F", "2c", 0, 0, 0.5], ["F", "4i", 0.3551, 0, 0.1756], ["F", "8j", 0.1852, 0.3647, 0.3385]]}}, "notes_on_the_results": {"notes": ["Through its 6 F, Cu shares edges with 2 Cu, and corners with 3 Cu (Cu–F–Cu 172 to 180°). That count leaves out Cs.", "The relaxed crystal is itself among the listed phases, one from Alexandria.", "The magnetic order is undecided, since the lowest states are too close to rank with confidence.", "The gap depends on the order: in r²SCAN and on the same k-points, another state, with a net moment of 1.0 μB per formula unit, has a gap that is 0.18 eV narrower.", "Without a U, the gap in r²SCAN of a compound with moments on an open d shell can be several times too narrow."]}, "run_times": {"relaxation_and_ground_state": ["The learned potential PET-MAD, first guess at the structure, which DFT may not use (11 atoms): 18 s on 4 vCPUs (Intel Xeon).", "r²SCAN single point, 6 runs (11 atoms): from 10 s (105 k-points, light settings) to 48 s (105 k-points, spin-polarised, light settings) on 4 vCPUs (Intel Xeon), summing to 2.1 min.", "r²SCAN single point, 18 runs (spin-polarised): from 6 s (11 atoms, 150 k-points, light settings) to 26 s (44 atoms, 36 k-points, light settings) on 16 vCPUs, summing to 4.0 min.", "r²SCAN relaxation (11 atoms, 105 k-points, spin-polarised, 5 steps): 9 s on 16 vCPUs (Intel Xeon).", "r²SCAN single point with band energies, 2 runs (22 atoms, 120 k-points, spin-polarised): 45 s (bands at 63 k-points) and 87 s (bands at 204 k-points) on 16 vCPUs (Intel Xeon).", "Together these used 1.9 vCPU-hours."]}}